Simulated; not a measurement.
{"formula": "RuIn4", "space_group": "Im-3m", "property": "plasma frequency and Fermi velocity", "method": {"name": "r²SCAN", "program": "The DFT code and BoltzTraP2 26.3.1", "known_error": "In our tests on 28 metals, its plasma frequencies missed the measured ones by 13% in the median and were mostly too high, most of all in the magnets Fe and FeSn, at 1.7 and 2.6 times the measured."}, "notes": ["BoltzTraP2 interpolated the bands from 72 irreducible k-points. The sums over the Fermi surface are at 300 K, without spin–orbit coupling. The plasma frequency is Drude's, unscreened. All electrons are taken to have one mean free path λ, which isn't calculated. Correlations that make electrons heavier are left out."], "values": {"plasma_frequency_eV": 4.58, "rms_fermi_velocity_1e5_m_per_s": 5.85, "resistivity_times_mean_free_path_1e-16_ohm_m2": 14.2}, "structure": {"cell": {"a": 6.217}, "sites": [["Ru", "2a", 0, 0, 0], ["In", "8c", 0.25, 0.25, 0.25]], "relaxed_in": "r²SCAN", "starting_structure": "a calculated one from the Alexandria database"}, "ground_state": {"method": "r²SCAN", "program": "dft", "energy_above_hull_meV_per_atom": 71, "magnetic_order": "none"}, "notes_on_the_results": {"notes": ["On their own k-mesh, these sums have 0.56 states per eV and atom at the Fermi level."]}, "run_times": {"this_property": ["r²SCAN single point with band energies, 3 runs (5 atoms, 8×8×8 k-mesh): from 9 s (bands at 35 k-points) to 19 s (bands at 320 k-points) on 4 vCPUs (Intel Xeon), summing to 37 s.", "BoltzTraP2, band interpolation and Boltzmann transport, 2 runs (5 atoms, 3 bands): 6 s (35 irreducible k-points) and 7 s (72 irreducible k-points) on 4 vCPUs (AMD EPYC).", "Together these used 3.3 vCPU-minutes."]}}